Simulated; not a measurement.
{"formula": "SrPt2InSb", "space_group": "P2_1/m", "property": "band gap", "method": {"name": "HSE06, without phonons or spin–orbit coupling", "program": "dft", "known_error": "In our tests HSE06 closed several narrow gaps, of up to 0.3 eV, and an optical one of 0.75 eV. A zero can also be false where the real crystal has a lower symmetry."}, "structure": {"cell": {"a": 4.73, "b": 4.566, "c": 10.745, "beta": 92.19}, "sites": [["Sr", "2e", 0.2365, 0.25, 0.2431], ["Pt", "2e", 0.2652, 0.25, 0.6357], ["Pt", "2e", 0.8154, 0.25, 0.0035], ["In", "2e", 0.7543, 0.25, 0.5039], ["Sb", "2e", 0.3013, 0.25, 0.8791]], "relaxed_in": "r²SCAN", "starting_structure": "a calculated one from the Open Quantum Materials Database"}, "values": {"band_gap_eV": 0.0, "band_gap_with_spin_orbit_eV": null}, "ground_state": {"method": "r²SCAN", "program": "dft", "energy_above_hull_meV_per_atom": 35, "band_gap_eV": 0.0, "band_gap_with_spin_orbit_eV": 0.0, "magnetic_order": "none"}, "notes_on_the_results": {"notes": ["HSE06 with spin–orbit coupling wasn't run, since so plain a metal would have no gap with it either."]}, "run_times": {"this_property": ["HSE06 single point with band energies (10 atoms, 64 k-points, bands at 8 k-points): 36 s on 16 vCPUs (AMD EPYC)."]}}